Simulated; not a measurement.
{"series": "Ar crossing amorphous Ta–N", "what_changes": "the share of N", "about": "These values are gathered from the members' own records, and the series may have further members that aren't given here. A pair of members is compared in the methods that have both. The methods disagree on it if two put it in opposite orders, each by more than any stated margin, and it's otherwise too close to tell if one is within that margin. Signs are counted likewise. A percentage is null where the mean size is within the margin. Agreement between methods doesn't show that they're right.", "quantities": [{"quantity": "the solution energy at a cell's lowest site, from the element's gas (or diamond, or α-boron), in eV", "methods_and_checks": ["Plane-wave PAW DFT in VASP 6.6.1, as means over periodic cells of 100 to 120 atoms that learned potentials quenched. The learned potential PET-MAD-S 1.6 mapped the guest's sites and hops. r²SCAN chose among them, and relaxed the lowest site and the highest saddle. PBEsol and RPBE are single points on those structures, scaled to their own volumes of the host, and may themselves prefer others. No value includes vibrations, and the search can miss a lower site or chain. Between the cells of one glass, the activation energy of diffusion has a standard deviation of about 15%. The solution energy's is 0.06 eV for H in alloys and 0.2 eV in nitrides and carbides (of a typical 0.4 eV), 0.2 to 0.3 eV for N, O and F (about 10%), 0.3 to 0.4 eV for B, C and Cl (35 to 50%), and 0.2, 0.45 and 0.7 eV for He, S and Ar (about 20%). Br's is 0.7 eV, as large as its typical value. A smaller difference between two hosts may be chance. This sort of case hasn't been checked against measurements. For H in metallic glasses, the same calculation mostly gave barriers that were too high, by 30 to 80%, and too low a D."], "members": [{"member": "amorphous Ta₂N", "note": "The mean activation energies are over only 2 of the 3 cells. Its record lists doubts.", "r²SCAN": 3.44, "PBEsol": 3.44, "RPBE": 3.75}, {"member": "amorphous TaN", "note": "The mean activation energies are over only 1 of the 3 cells. Its record lists doubts.", "r²SCAN": 3.49, "PBEsol": 3.33, "RPBE": 4.03}, {"member": "amorphous Ta₄N₅", "note": "The mean activation energies are over only 2 of the 3 cells. Its record lists doubts.", "r²SCAN": 2.75, "PBEsol": 2.51, "RPBE": 3.19}], "agreement": {"margin": 0.05, "all methods": {"on_each_member's_sign": {"agree": 3, "disagree": 0}, "on_each_pair's_order": {"agree": 2, "disagree": 1}}, "PBEsol against r²SCAN": {"on_each_member's_sign": {"agree": 3, "disagree": 0}, "on_each_pair's_order": {"agree": 2, "disagree": 0, "too_close_to_tell": 1}, "mean_difference": -0.133, "mean_absolute_difference_as_percent_of_the_mean_size": 4.1, "mean_absolute_difference_in_changes_between_members_as_percent_of_their_mean_size": 32.4}, "RPBE against r²SCAN": {"on_each_member's_sign": {"agree": 3, "disagree": 0}, "on_each_pair's_order": {"agree": 2, "disagree": 0, "too_close_to_tell": 1}, "mean_difference": 0.43, "mean_absolute_difference_as_percent_of_the_mean_size": 13.3, "mean_absolute_difference_in_changes_between_members_as_percent_of_their_mean_size": 31.1}}}, {"quantity": "the activation energy of permeation: the highest saddle on the lowest endless chain, from the element's gas (or diamond, or α-boron), in eV", "methods_and_checks": ["Plane-wave PAW DFT in VASP 6.6.1, as means over periodic cells of 100 to 120 atoms that learned potentials quenched. The learned potential PET-MAD-S 1.6 mapped the guest's sites and hops. r²SCAN chose among them, and relaxed the lowest site and the highest saddle. PBEsol and RPBE are single points on those structures, scaled to their own volumes of the host, and may themselves prefer others. No value includes vibrations, and the search can miss a lower site or chain. Between the cells of one glass, the activation energy of diffusion has a standard deviation of about 15%. The solution energy's is 0.06 eV for H in alloys and 0.2 eV in nitrides and carbides (of a typical 0.4 eV), 0.2 to 0.3 eV for N, O and F (about 10%), 0.3 to 0.4 eV for B, C and Cl (35 to 50%), and 0.2, 0.45 and 0.7 eV for He, S and Ar (about 20%). Br's is 0.7 eV, as large as its typical value. A smaller difference between two hosts may be chance. This sort of case hasn't been checked against measurements. For H in metallic glasses, the same calculation mostly gave barriers that were too high, by 30 to 80%, and too low a D."], "members": [{"member": "amorphous Ta₂N", "note": "The mean activation energies are over only 2 of the 3 cells. Its record lists doubts.", "r²SCAN": 9.18, "PBEsol": 8.74, "RPBE": 9.16}, {"member": "amorphous TaN", "note": "The mean activation energies are over only 1 of the 3 cells. Its record lists doubts.", "r²SCAN": 8.68, "PBEsol": 8.28, "RPBE": 8.86}, {"member": "amorphous Ta₄N₅", "note": "The mean activation energies are over only 2 of the 3 cells. Its record lists doubts.", "r²SCAN": 7.95, "PBEsol": 7.56, "RPBE": 8.05}], "agreement": {"margin": 0.05, "all methods": {"on_each_member's_sign": {"agree": 3, "disagree": 0}, "on_each_pair's_order": {"agree": 3, "disagree": 0}}, "PBEsol against r²SCAN": {"on_each_member's_sign": {"agree": 3, "disagree": 0}, "on_each_pair's_order": {"agree": 3, "disagree": 0}, "mean_difference": -0.41, "mean_absolute_difference_as_percent_of_the_mean_size": 4.8, "mean_absolute_difference_in_changes_between_members_as_percent_of_their_mean_size": 4.1}, "RPBE against r²SCAN": {"on_each_member's_sign": {"agree": 3, "disagree": 0}, "on_each_pair's_order": {"agree": 3, "disagree": 0}, "mean_difference": 0.0867, "mean_absolute_difference_as_percent_of_the_mean_size": 1.2, "mean_absolute_difference_in_changes_between_members_as_percent_of_their_mean_size": 16.3}}}, {"quantity": "the activation energy of diffusion: the highest saddle on the lowest endless chain, over the lowest site, in eV", "methods_and_checks": ["Plane-wave PAW DFT in VASP 6.6.1, as means over periodic cells of 100 to 120 atoms that learned potentials quenched. The learned potential PET-MAD-S 1.6 mapped the guest's sites and hops. r²SCAN chose among them, and relaxed the lowest site and the highest saddle. PBEsol and RPBE are single points on those structures, scaled to their own volumes of the host, and may themselves prefer others. No value includes vibrations, and the search can miss a lower site or chain. Between the cells of one glass, the activation energy of diffusion has a standard deviation of about 15%. The solution energy's is 0.06 eV for H in alloys and 0.2 eV in nitrides and carbides (of a typical 0.4 eV), 0.2 to 0.3 eV for N, O and F (about 10%), 0.3 to 0.4 eV for B, C and Cl (35 to 50%), and 0.2, 0.45 and 0.7 eV for He, S and Ar (about 20%). Br's is 0.7 eV, as large as its typical value. A smaller difference between two hosts may be chance. This sort of case hasn't been checked against measurements. For H in metallic glasses, the same calculation mostly gave barriers that were too high, by 30 to 80%, and too low a D."], "members": [{"member": "amorphous Ta₂N", "note": "The mean activation energies are over only 2 of the 3 cells. Its record lists doubts.", "r²SCAN": 5.41, "PBEsol": 5.02, "RPBE": 5.04}, {"member": "amorphous TaN", "note": "The mean activation energies are over only 1 of the 3 cells. Its record lists doubts.", "r²SCAN": 5.34, "PBEsol": 5.26, "RPBE": 5.04}, {"member": "amorphous Ta₄N₅", "note": "The mean activation energies are over only 2 of the 3 cells. Its record lists doubts.", "r²SCAN": 5.05, "PBEsol": 4.99, "RPBE": 4.83}], "agreement": {"margin": 0.05, "all methods": {"on_each_member's_sign": {"agree": 3, "disagree": 0}, "on_each_pair's_order": {"agree": 1, "disagree": 1, "too_close_to_tell": 1}}, "PBEsol against r²SCAN": {"on_each_member's_sign": {"agree": 3, "disagree": 0}, "on_each_pair's_order": {"agree": 1, "disagree": 1, "too_close_to_tell": 1}, "mean_difference": -0.177, "mean_absolute_difference_as_percent_of_the_mean_size": 3.4, "mean_absolute_difference_in_changes_between_members_as_percent_of_their_mean_size": 91.7}, "RPBE against r²SCAN": {"on_each_member's_sign": {"agree": 3, "disagree": 0}, "on_each_pair's_order": {"agree": 2, "disagree": 0, "too_close_to_tell": 1}, "mean_difference": -0.297, "mean_absolute_difference_as_percent_of_the_mean_size": 5.6, "mean_absolute_difference_in_changes_between_members_as_percent_of_their_mean_size": 41.7}}}]}